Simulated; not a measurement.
{"formula": "Fe2Co5Ir", "space_group": "I4/mmm", "property": "plasma frequency and Fermi velocity", "method": {"name": "r²SCAN", "program": "The DFT code and BoltzTraP2 26.3.1", "known_error": "In our tests on 28 metals, its plasma frequencies missed the measured ones by 13% in the median and were mostly too high, most of all in the magnets Fe and FeSn, at 1.7 and 2.6 times the measured."}, "notes": ["BoltzTraP2 interpolated the bands from 1391 irreducible k-points. The sums over the Fermi surface are at 300 K, without spin–orbit coupling. The plasma frequency is Drude's, unscreened. All electrons are taken to have one mean free path λ, which isn't calculated. Correlations that make electrons heavier are left out.", "These are the figures of the magnetic order that is given, and can change much with that order.", "The remaining notes are on the crystal's structure and ground state.", "r²SCAN puts the magnetic metals Cr, Fe and Co too low in energy beside many of their compounds, so one that has been made can seem unstable, most of all where that element is among its competing phases.", "The magnetic orders were compared without spin–orbit coupling, which is strong on Ir, and can change which is lowest.", "r²SCAN can give a metal moments that are too large, or that the real one lacks, and can choose the wrong order."], "structure": {"cell": {"a": 3.978, "c": 11.817}, "sites": [["Fe", "4e", 0, 0, 0.2492], ["Co", "2a", 0, 0, 0], ["Co", "8g", 0, 0.5, 0.1309], ["Ir", "2b", 0, 0, 0.5]], "relaxed_in": "r²SCAN", "starting_structure": "a calculated one from the Alexandria database"}, "values": {"plasma_frequency_eV": 5.11, "rms_fermi_velocity_1e5_m_per_s": 4.29, "resistivity_times_mean_free_path_1e-16_ohm_m2": 10.2, "lowest_plasma_frequency_eV": 4.88, "highest_plasma_frequency_eV": 5.22, "resistivity_times_mean_free_path_along_best_axis_1e-16_ohm_m2": 8.89, "resistivity_times_mean_free_path_along_worst_axis_1e-16_ohm_m2": 14.4, "spin_polarisation_of_current_percent": 46}, "ground_state": {"method": "r²SCAN", "program": "dft", "energy_above_hull_meV_per_atom": 22, "magnetic_order": "ferromagnetic"}, "notes_on_the_results": {"notes": ["The plasma frequency is 5.22 eV in the ab plane and 4.88 along c, with a root mean square of 5.11.", "The resistivity times λ is 8.89 × 10⁻¹⁶ Ω m² in the ab plane and 14.4 along c, with a harmonic mean of 10.2.", "The mean plasma frequency is 4.37 eV for the majority spin and 2.65 eV for the minority spin, which add in squares. In these sums the two spins have 0.13 and 0.51 states per eV and atom, with root-mean-square velocities of 8.25 and 2.48 × 10⁵ m/s. With one relaxation time, the current's spin polarisation is 46%, in favour of the majority spin."]}, "run_times": {"this_property": ["r²SCAN single point with band energies, 11 runs (8 atoms, 972 k-points, spin-polarised): from 8 s (bands at 87 k-points) to 43 s (bands at 320 k-points) on 16 vCPUs, summing to 3.5 min.", "BoltzTraP2, band interpolation and Boltzmann transport, 4 runs (8 atoms, 15 bands): from 27 s (87 irreducible k-points) to 39 s (1,391 irreducible k-points) on 4 vCPUs (Intel Xeon), summing to 2.2 min.", "Together these used 64 vCPU-minutes."]}}